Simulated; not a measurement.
{"formula": "CrUMoO6", "space_group": "P-31c", "property": "orbital make-up of the electronic states", "method": {"name": "r²SCAN+U (U = 1 eV on Cr, 1 eV on uranium and 2.7 eV on Mo), with Löwdin's projections of the states", "program": "dft", "known_error": "We haven't tested it with a U on an f shell, and without a U another choice of orbitals often changes a share by 10 to 60% of itself, and typically moves a centre by 0.1 eV, or by 0.3 for an early metal's d and 0.7 for a metal's p."}, "notes": ["The DFT code projects the states on free atoms' orbitals, made orthogonal by Löwdin's method, and our own script averages over energy, so counts and shares are approximate.", "A shell's centre is the mean energy of the middle 80% of its filled states, over all its element's atoms, and its marks are the means around their 10% and 90% points. Its count includes its share of the bonds, so a formally empty shell has one too.", "What a shell has below the lowest energy that is counted, as in the 2s bands of N, O and F, is left out, so its count can be short.", "Energies are from the valence-band top, and states are counted down to −12 eV. A shell may have gaps between its marks, so its centre is a mean and needn't be a level. Weight in a distant band can pull a mark far out, and the centre too.", "The U lowers the filled states of the shell that it acts on and raises the empty ones, so these figures depend on its size.", "In reality the 5f states of U are much changed by spin–orbit coupling and by correlation, which are left out, so their figures are only a rough guide.", "The shares of the highest filled and the lowest empty state are means over any states that are degenerate with them. Those within 0.3 eV can differ, since a flatter band nearby can outweigh that state.", "The rest of the states lies in shells that aren't named, such as most elements' outer s, or in no orbital, as between the atoms. Most metals' empty p shells aren't projected on, so their neighbours' counts and shares take in part of that weight.", "The d shell of U is wide enough to take in part of the neighbours' states, so its weight in the filled states can be too high.", "The remaining notes are on the crystal's structure and ground state.", "The gap in r²SCAN+U may be too narrow, but a U on Mo or W can also open a gap in a crystal that is really a metal.", "r²SCAN+U can choose the wrong magnetic order, or give one to a crystal that really has none."], "structure": {"cell": {"a": 5.271, "c": 8.968}, "sites": [["Cr", "2c", "1/3", "2/3", 0.25], ["U", "2d", "2/3", "1/3", 0.25], ["Mo", "2b", 0, 0, 0], ["O", "12i", 0.0146, 0.3472, 0.1313]], "relaxed_in": "r²SCAN+U (U = 1 eV on Cr, 1 eV on uranium and 2.7 eV on Mo)", "starting_structure": "a calculated one from the Alexandria database"}, "values": {"filled_shells": {"Cr 3d": {"electrons_per_atom": 4.1, "centre_eV": -2.82, "lower_mark_eV": -5.5, "upper_mark_eV": -0.7}, "U 6d": {"electrons_per_atom": 1.6, "centre_eV": -4.97, "lower_mark_eV": -6.2, "upper_mark_eV": -2.3}, "U 5f": {"electrons_per_atom": 2.4, "centre_eV": -2.98, "lower_mark_eV": -5.0, "upper_mark_eV": -0.7}, "Mo 4d": {"electrons_per_atom": 4.0, "centre_eV": -2.77, "lower_mark_eV": -5.7, "upper_mark_eV": -0.3}, "O 2p": {"electrons_per_atom": 4.7, "centre_eV": -3.8, "lower_mark_eV": -5.7, "upper_mark_eV": -1.7}}, "shares_within_0.3_eV_of_the_valence_band_top_percent": {"Mo 4d": 40, "O 2p": 35, "Cr 3d": 11, "U 5f": 9, "U 6d": 2, "the rest": 3}, "shares_within_0.3_eV_of_the_conduction_band_bottom_percent": {"U 5f": 97, "O 2p": 1, "Cr 3d": 1}, "shares_of_the_highest_filled_state_percent": {"O 2p": 44, "Mo 4d": 41, "Cr 3d": 8, "U 6d": 3, "U 5f": 1, "the rest": 2}, "shares_of_the_lowest_empty_state_percent": {"U 5f": 99, "O 2p": 1}, "other_spins_edge_below_the_valence_band_top_eV": 1.32, "other_spins_edge_above_the_conduction_band_bottom_eV": 0.15, "top_and_bottom_have_opposite_spins": false}, "ground_state": {"method": "r²SCAN+U", "program": "dft", "energy_above_hull_meV_per_atom": 133, "magnetic_order": "ferromagnetic"}, "run_times": {"this_property": ["r²SCAN+U single point with density of states (18 atoms, 108 k-points, 1,008-point k-mesh for the density of states, spin-polarised): 77 s on 16 vCPUs (Intel Xeon)."]}}